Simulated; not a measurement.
{"formula": "HfZrFe", "space_group": "C2/m", "property": "plasma frequency and Fermi velocity", "method": {"name": "r²SCAN", "program": "The DFT code and BoltzTraP2 26.3.1", "known_error": "In our tests on 28 metals, its plasma frequencies missed the measured ones by 13% in the median and were mostly too high, most of all in the magnets Fe and FeSn, at 1.7 and 2.6 times the measured."}, "notes": ["BoltzTraP2 interpolated the bands from 1856 irreducible k-points. The sums over the Fermi surface are at 300 K, without spin–orbit coupling. The plasma frequency is Drude's, unscreened. All electrons are taken to have one mean free path λ, which isn't calculated. Correlations that make electrons heavier are left out.", "These are the figures of the magnetic order that is given, and can change much with that order.", "The remaining notes are on the crystal's structure and ground state.", "r²SCAN puts the magnetic metals Cr, Fe and Co too low in energy beside many of their compounds, so one that has been made can seem unstable, most of all where that element is among its competing phases.", "r²SCAN can give a metal moments that are too large, or that the real one lacks, and can choose the wrong order."], "values": {"plasma_frequency_eV": 2.14, "rms_fermi_velocity_1e5_m_per_s": 2.1, "resistivity_times_mean_free_path_1e-16_ohm_m2": 24.4, "lowest_plasma_frequency_eV": 1.62, "highest_plasma_frequency_eV": 2.63, "resistivity_times_mean_free_path_along_best_axis_1e-16_ohm_m2": 16.9, "resistivity_times_mean_free_path_along_worst_axis_1e-16_ohm_m2": 38.4}, "structure": {"cell": {"a": 10.973, "b": 3.299, "c": 7.469, "beta": 123.65}, "sites": [["Hf", "4i", 0.0886, 0, 0.3794], ["Zr", "4i", 0.3405, 0, 0.9288], ["Fe", "4i", 0.3647, 0, 0.3185]], "relaxed_in": "r²SCAN", "starting_structure": "a calculated one from the Alexandria database"}, "ground_state": {"method": "r²SCAN", "program": "dft", "energy_above_hull_meV_per_atom": 161, "magnetic_order": "antiferromagnetic"}, "notes_on_the_results": {"notes": ["The plasma frequency is 2.63 eV along b, 2.04 at 11° from the normal to the bc plane and 1.62 at 11° from c, with a root mean square of 2.14. On their own k-mesh, these sums have 0.74 states per eV and atom at the Fermi level.", "The resistivity times λ is 16.9 × 10⁻¹⁶ Ω m² along b, 26.5 at 2° from the normal to the bc plane and 38.4 at 2° from c, with a harmonic mean of 24.4."]}, "run_times": {"this_property": ["r²SCAN single point with band energies, 11 runs (12 atoms, 400 k-points, spin-polarised): from 72 s (bands at 95 k-points) to 2.4 min (bands at 349 k-points) on 16 vCPUs, summing to 21 min.", "BoltzTraP2, band interpolation and Boltzmann transport, 4 runs (12 atoms, 20 bands): from 3 s (95 irreducible k-points) to 16 s (1,856 irreducible k-points) on 4 vCPUs (AMD EPYC), summing to 29 s.", "Together these used 5.5 vCPU-hours."]}}